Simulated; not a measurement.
{"formula": "BaSr2Cu3O6", "space_group": "P4/mmm", "property": "band gap", "method": {"name": "HSE06, without phonons or spin–orbit coupling", "program": "dft", "known_error": "In our tests HSE06 left no gap in two magnets that are measured to have one of about 1 eV or more."}, "notes": ["The calculation keeps the crystal's symmetry, so it could miss a gap that needs orbitals or charges to order, or atoms to pair.", "The remaining notes are on the crystal's structure and ground state.", "Without a U, r²SCAN can turn an insulating oxide or halide with moments into a metal.", "r²SCAN can give a metal moments that are too large, or that the real one lacks, and can choose the wrong order."], "caution": "Some of these results are doubtful; see the notes after them.", "values": {"band_gap_eV": 0.0, "sizes_of_the_largest_moments_within_atomic_spheres_μB": {"Cu": 0.58}}, "structure": {"cell": {"a": 3.814, "c": 12.267}, "sites": [["Ba", "1a", 0, 0, 0], ["Sr", "2g", 0, 0, 0.3051], ["Cu", "1d", 0.5, 0.5, 0.5], ["Cu", "2h", 0.5, 0.5, 0.1691], ["O", "2h", 0.5, 0.5, 0.3562], ["O", "4i", 0, 0.5, 0.1601]], "relaxed_in": "r²SCAN", "starting_structure": "a calculated one from the Alexandria database"}, "ground_state": {"method": "r²SCAN", "program": "dft", "energy_above_hull_meV_per_atom": 94, "band_gap_eV": 0.0, "magnetic_order": "antiferromagnetic", "kind_of_order_is_decided_in_this_method": false}, "notes_on_the_results": {"notes": ["HSE06's run for the gap ends with other moments than the ground state's: the net moment per formula unit goes from 0.00 to 0.68 μB.", "The remaining notes are on the crystal's structure and ground state.", "The magnetic order is undecided, since the lowest states are too close to rank with confidence."]}, "run_times": {"this_property": ["HSE06 single point with band energies, 2 runs (24 atoms, 75 k-points, bands at 5 k-points, spin-polarised): 26 to 28 min each on 32 vCPUs (Intel Xeon).", "PBEsol+U single point, 2 runs (24 atoms, 9 k-points, spin-polarised): 6 to 8 s each on 4 vCPUs (AMD EPYC).", "PBEsol+U search for the lowest filling of the orbitals (24 atoms, 9 k-points, spin-polarised, light settings): 35 s on 4 vCPUs (AMD EPYC).", "Together these used 29 vCPU-hours."]}}